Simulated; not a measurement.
{"formula": "SmTe3", "space_group": "Cmcm", "property": "Bader charges", "method": {"name": "r²SCAN+rVV10, with Bader's analysis of the density", "program": "our DFT code", "known_error": "In our tests on ten compounds of lanthanides with 4f in the core, our DFT code's charge on the lanthanide was 0.03 to 0.08 e higher than VASP's, and no other element's differed by more."}, "notes": ["Sites are numbered by element in the order of the structure's list, and are given only where an element's atoms differ by 0.05 e or more.", "A Bader charge is not an oxidation state: in a salt it's usually smaller, and in an alloy it also counts how the atoms share the space.", "Our own script averages the atoms' charges, and gives any maximum of the density on a bond between two like atoms of a non-metal or metalloid to those atoms.", "Electrons between the atoms, as in an electride, count as an atom's unless the density has a maximum there.", "The values leave out spin–orbit coupling.", "The remaining notes are on the crystal's structure and ground state.", "Sm is calculated as trivalent, with its 4f electrons held in the core, so their moment and levels are left out. Its PAW file is pslibrary's, regenerated with an added f projector that was set by agreement with VASP.", "The ground state's values with spin–orbit coupling are our DFT code's without it, plus the changes that VASP finds in r²SCAN, since our DFT code can't add it with our PAW files that hold 4f electrons in the core."], "values": {"mean_charges_e": {"Sm": 1.7, "Te": -0.57}, "charges_of_unlike_sites_e": {"Te1": -1.12, "Te2": -0.29, "Te3": -0.28}, "mean_basin_volumes_Å3": {"Sm": 19.2, "Te": 34.5}}, "structure": {"cell": {"a": 4.308, "b": 26.011, "c": 4.38}, "sites": [["Sm", "4c", 0, 0.1694, 0.25], ["Te", "4c", 0, 0.2945, 0.25], ["Te", "4c", 0, 0.5719, 0.25], ["Te", "4c", 0, 0.9278, 0.25]], "relaxed_in": "r²SCAN+rVV10", "starting_structure": "a measured one from the Crystallography Open Database"}, "ground_state": {"method": "r²SCAN+rVV10", "program": "our DFT code", "energy_above_hull_meV_per_atom": 0, "magnetic_order_without_4f_moments": "none"}, "run_times": {"this_property": ["Our DFT code, r²SCAN+rVV10 single point with Bader charges (8 atoms, 480 k-points): 15 s on 16 vCPUs (AMD EPYC)."]}}